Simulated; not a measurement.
{"formula": "Mn3Co20B6", "space_group": "Fm-3m", "property": "vacancy", "of": {"defect": "B vacancy", "charge": 0}, "method": {"name": "r²SCAN supercell, relaxed in a fixed cell", "program": "dft", "known_error": "In 25 pure metals the vacancy's energy was 0.3 eV from the measured one on average and up to 1.1 eV off; no alloy or metallic compound was checked, and of magnetic compounds only two oxides, whose O vacancies were 0.3 and 0.9 eV too high."}, "notes": ["It is in a ferromagnetic supercell of 116 atoms that repeats every 10.4 Å.", "In the compound the chemical potential of B is at most its element's, and wherever it is lower, the vacancy costs less by as much.", "The remaining notes are on the crystal's structure and ground state.", "r²SCAN puts the magnetic metals Cr, Fe and Co too low in energy beside many of their compounds, so one that has been made can seem unstable, most of all where that element is among its competing phases.", "r²SCAN can give a metal moments that are too large, or that the real one lacks, and can choose the wrong order."], "structure": {"cell": {"a": 10.435}, "sites": [["Mn", "4a", 0, 0, 0], ["Mn", "8c", 0.25, 0.25, 0.25], ["Co", "32f", 0.3833, 0.3833, 0.3833], ["Co", "48h", 0, 0.173, 0.173], ["B", "24e", 0.2702, 0, 0]], "relaxed_in": "r²SCAN", "starting_structure": "a calculated one from the Materials Project"}, "values": {"formation_energy_with_its_atom_put_in_its_element_eV": 1.47, "the_same_with_no_atom_moved_eV": 1.78, "element_as": "α-rhombohedral B (space group R-3m)", "change_of_net_moment_muB": 3.1}, "ground_state": {"method": "r²SCAN", "program": "dft", "energy_above_hull_meV_per_atom": 44, "magnetic_order": "ferromagnetic"}, "notes_on_the_results": {"notes": ["Relaxing moves the nearest atoms: 8 Co by 0.07 Å inwards on average.", "A learned potential (PET-OMat) gave DFT its first guess, and found no other low minimum by pushing the atoms around this vacancy."]}, "run_times": {"this_property": ["Choice of a supercell: 1 s on 16 vCPUs (Intel Xeon).", "The learned potential PET-OMat, relaxations of a supercell with a vacancy (115 atoms, 1 defect position): 48 s on 16 vCPUs (Intel Xeon).", "r²SCAN relaxation in a fixed cell, 2 runs (3×3×3 k-mesh, spin-polarised, 5 steps): 5.6 min (115 atoms) and 6.4 min (116 atoms) on 16 vCPUs (AMD EPYC).", "r²SCAN single point, 2 runs (spin-polarised): 34 s (29 atoms, 8×8×8 k-mesh) and 4.1 min (115 atoms, 3×3×3 k-mesh) on 16 vCPUs (AMD EPYC).", "r²SCAN single point (29 atoms, 108 k-points, spin-polarised): 35 s on 4 vCPUs (AMD EPYC).", "r²SCAN single point (115 atoms, 128 k-points, spin-polarised): 8.4 min on 32 vCPUs (AMD EPYC).", "Together these used 9.2 vCPU-hours.", "Its runs, timed or not, include those on the perfect crystal, but not any shared ones behind its element's energy."]}}